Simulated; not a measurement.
{"formula": "Li2CaGeO4", "space_group": "I-42m", "property": "spin–orbit splittings at the band edges", "method": {"name": "r²SCAN with spin–orbit coupling", "program": "dft", "known_error": "In our tests on 11 semiconductors with no atom heavier than tellurium, r²SCAN's split-off energies were typically 5% under the measured ones (in Carrier and Wei, arXiv:cond-mat/0403409), while its gaps are usually too narrow, and its spin splittings have had only one test against measurement (Sakano et al., arXiv:1205.3005)."}, "notes": ["The bands, and so the gap, were made self-consistent with spin–orbit coupling, with no atom moved.", "Coordinates of k are in the reciprocal axes of the conventional cell.", "The remaining notes are on the crystal's structure and ground state.", "The gap in r²SCAN is typically 20 to 30% too narrow, by our tests."], "values": {"r²SCAN_gap_without_the_coupling_eV": 5.09, "r²SCAN_gap_with_the_coupling_eV": 5.09, "valence_top_at": "zone-boundary point k = (0, 0, 1)", "conduction_bottom_at": "Γ", "valence_spin_splitting_meV": 0, "valence_spin_splitting_coefficient_α_eV_Å": "under 0.05", "conduction_spin_splitting_meV": 0, "conduction_spin_splitting_coefficient_α_eV_Å": "under 0.05"}, "structure": {"cell": {"a": 5.124, "c": 6.583}, "sites": [["Li", "4d", 0, 0.5, 0.25], ["Ca", "2a", 0, 0, 0], ["Ge", "2b", 0, 0, 0.5], ["O", "8i", 0.2019, 0.2019, 0.3508]], "relaxed_in": "r²SCAN", "starting_structure": "a measured one from the Crystallography Open Database"}, "ground_state": {"method": "r²SCAN", "program": "dft", "energy_above_hull_meV_per_atom": 0, "magnetic_order": "none"}, "notes_on_the_results": {"notes": ["Without the coupling, the valence edge at the zone-boundary point k = (0, 0, 1) has three levels within 300 meV. With it, the second pair of levels there lies 296 meV lower than the first, and the third 305 meV lower. The closest fit to one threefold level has a split-off energy of 14 meV. That doesn't count as a value, since unrelated levels can fit so small an energy by chance.", "Without the coupling, the conduction edge isn't a threefold level that lies clear of the other bands, so it gets no split-off energy.", "Spins at the valence edge: the band's two branches lie within 1 meV of each other. Near the zone-boundary point k = (0, 0, 1) they have no splitting that is linear in k, or one with a coefficient under 0.05 eV Å.", "Spins at the conduction edge: the band's two branches lie within 1 meV of each other. Near Γ they have no splitting that is linear in k, or one with a coefficient under 0.05 eV Å."]}, "run_times": {"this_property": ["r²SCAN+SOC single point with band energies (8 atoms, 5×5×5 k-mesh, with a search for the band edges over many further k-points): 10 s on 16 vCPUs (AMD EPYC)."]}}